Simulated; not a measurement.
{"formula": "CaCo2AsN", "space_group": "Cmcm", "property": "plasma frequency and Fermi velocity", "method": {"name": "r²SCAN", "program": "The DFT code and BoltzTraP2 26.3.1", "known_error": "In our tests on 28 metals, its plasma frequencies missed the measured ones by 13% in the median and were mostly too high, most of all in the magnets Fe and FeSn, at 1.7 and 2.6 times the measured."}, "notes": ["BoltzTraP2 interpolated the bands from 924 irreducible k-points. The sums over the Fermi surface are at 300 K, without spin–orbit coupling. The plasma frequency is Drude's, unscreened. All electrons are taken to have one mean free path λ, which isn't calculated. Correlations that make electrons heavier are left out.", "These are the figures of the magnetic order that is given, and can change much with that order.", "The remaining notes are on the crystal's structure and ground state.", "r²SCAN can give a metal moments that are too large, or that the real one lacks, and can choose the wrong order."], "values": {"plasma_frequency_eV": 1.78, "rms_fermi_velocity_1e5_m_per_s": 1.62, "resistivity_times_mean_free_path_1e-16_ohm_m2": 28.7, "lowest_plasma_frequency_eV": 1.72, "highest_plasma_frequency_eV": 1.87, "resistivity_times_mean_free_path_along_best_axis_1e-16_ohm_m2": 25.0, "resistivity_times_mean_free_path_along_worst_axis_1e-16_ohm_m2": 33.1}, "structure": {"cell": {"a": 3.655, "b": 10.924, "c": 6.816}, "sites": [["Ca", "4c", 0, 0.4594, 0.25], ["Co", "8f", 0, 0.1593, 0.0507], ["As", "4c", 0, 0.7328, 0.25], ["N", "4a", 0, 0, 0]], "relaxed_in": "r²SCAN", "starting_structure": "a calculated one, made by putting other elements into a structure from the Materials Project or the Crystallography Open Database and relaxing it with the learned potential PET-OMat"}, "ground_state": {"method": "r²SCAN", "program": "dft", "energy_above_hull_meV_per_atom": 0, "magnetic_order": "antiferromagnetic"}, "notes_on_the_results": {"notes": ["The plasma frequency is 1.87 eV along c, 1.74 along b and 1.72 along a, with a root mean square of 1.78. On their own k-mesh, these sums have 0.63 states per eV and atom at the Fermi level.", "The resistivity times λ is 25.0 × 10⁻¹⁶ Ω m² along c, 29.1 along a and 33.1 along b, with a harmonic mean of 28.7."]}, "run_times": {"this_property": ["r²SCAN single point with band energies, 9 runs (20 atoms, 336 k-points, spin-polarised): from 47 s (bands at 60 k-points) to 1.9 min (bands at 320 k-points) on 16 vCPUs (AMD EPYC), summing to 12 min.", "BoltzTraP2, band interpolation and Boltzmann transport, 4 runs (20 atoms, 20 bands): from 4 s (60 irreducible k-points) to 10 s (924 irreducible k-points) on 4 vCPUs (AMD EPYC), summing to 24 s.", "Together these used 3.2 vCPU-hours."]}}